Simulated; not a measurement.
{"formula": "Ba2(O2)F2", "space_group": "C2/m", "property": "spin–orbit splittings at the band edges", "method": {"name": "r²SCAN with spin–orbit coupling", "program": "dft", "known_error": "In our tests on 11 semiconductors with no atom heavier than tellurium, r²SCAN's split-off energies were typically 5% under the measured ones (in Carrier and Wei, arXiv:cond-mat/0403409), while its gaps are usually too narrow, and its spin splittings have had only one test against measurement (Sakano et al., arXiv:1205.3005)."}, "notes": ["The bands, and so the gap, were made self-consistent with spin–orbit coupling, with no atom moved.", "The crystal has an inversion, which with time reversal keeps every level twofold, so no band's spins are split.", "Coordinates of k are in the reciprocal axes of the conventional cell.", "The remaining notes are on the crystal's structure and ground state.", "The gap in r²SCAN is typically 20 to 30% too narrow, by our tests."], "caution": "The crystal's structure or ground state is in some doubt; see the notes after the results.", "structure": {"cell": {"a": 6.903, "b": 4.712, "c": 6.966, "beta": 93.76}, "sites": [["Ba", "4i", 0.1976, 0, 0.7599], ["O", "4g", 0, 0.342, 0], ["F", "4i", 0.1824, 0, 0.3742]], "relaxed_in": "r²SCAN", "starting_structure": "a calculated one from the Open Quantum Materials Database"}, "values": {"r²SCAN_gap_without_the_coupling_eV": 3.45, "r²SCAN_gap_with_the_coupling_eV": 3.45, "valence_top_at": "near k = (0, 0.62, 0)", "conduction_bottom_at": "near k = (0, 0.54, 0)", "valence_spin_splitting_meV": 0, "valence_spin_splitting_coefficient_α_eV_Å": 0, "conduction_spin_splitting_meV": 0, "conduction_spin_splitting_coefficient_α_eV_Å": 0}, "ground_state": {"method": "r²SCAN", "program": "dft", "energy_above_hull_meV_per_atom": 43, "magnetic_order": "none"}, "notes_on_the_results": {"notes": ["Without the coupling, neither edge is a threefold level that lies clear of the other bands, so no split-off energy is given.", "The remaining notes are on the crystal's structure and ground state.", "Another structure of this formula, one from OQMD in space group C2/m too but with its atoms arranged differently, lies 25 meV per atom below the crystal."]}, "run_times": {"this_property": ["r²SCAN+SOC single point with band energies (6 atoms, 96 k-points, with a search for the band edges over many further k-points): 7 s on 16 vCPUs (AMD EPYC)."]}}